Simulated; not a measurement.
{"formula": "EuRh6Si4", "space_group": "P-6m2", "property": "plasma frequency and Fermi velocity", "method": {"name": "r²SCAN", "program": "The DFT code and BoltzTraP2 26.3.1", "known_error": "In our tests on 28 metals, its plasma frequencies missed the measured ones by 13% in the median and were mostly too high, most of all in the magnets Fe and FeSn, at 1.7 and 2.6 times the measured."}, "notes": ["BoltzTraP2 interpolated the bands from 126 irreducible k-points. The sums over the Fermi surface are at 300 K, without spin–orbit coupling. The plasma frequency is Drude's, unscreened. All electrons are taken to have one mean free path λ, which isn't calculated. Correlations that make electrons heavier are left out.", "These are the figures of the magnetic order that is given, and can change much with that order.", "The remaining notes are on the crystal's structure and ground state.", "r²SCAN puts Eu's filled 4f levels too high, which narrows the gap of a compound of divalent Eu or closes it, and its volume can be 5% too small. It also binds trivalent Eu too weakly, by about 0.6 eV for each Eu atom beyond its usual error, in our test against measurement.", "r²SCAN can choose the wrong magnetic order in a metal."], "caution": "The crystal's structure or ground state is in some doubt; see the notes after the results.", "values": {"plasma_frequency_eV": 2.96, "rms_fermi_velocity_1e5_m_per_s": 2.87, "resistivity_times_mean_free_path_1e-16_ohm_m2": 20.3, "lowest_plasma_frequency_eV": 2.84, "highest_plasma_frequency_eV": 3.18, "resistivity_times_mean_free_path_along_best_axis_1e-16_ohm_m2": 18.7, "resistivity_times_mean_free_path_along_worst_axis_1e-16_ohm_m2": 21.2, "spin_polarisation_of_current_percent": -28}, "structure": {"cell": {"a": 7, "c": 3.775}, "sites": [["Eu", "1a", 0, 0, 0], ["Rh", "3j", 0.5331, 0.4669, 0], ["Rh", "3k", 0.2002, 0.7998, 0.5], ["Si", "1c", "1/3", "2/3", 0], ["Si", "3k", 0.7977, 0.2023, 0.5]], "relaxed_in": "r²SCAN", "starting_structure": "a guess, made by putting other elements into another crystal's structure, and relaxing or resizing it with learned potentials"}, "ground_state": {"method": "r²SCAN", "program": "dft", "energy_above_hull_meV_per_atom": 0, "magnetic_order": "ferromagnetic", "kind_of_order_is_decided_in_this_method": false}, "notes_on_the_results": {"notes": ["The plasma frequency is 2.84 eV in the ab plane and 3.18 along c, with a root mean square of 2.96.", "The resistivity times λ is 21.2 × 10⁻¹⁶ Ω m² in the ab plane and 18.7 along c, with a harmonic mean of 20.3.", "The mean plasma frequency is 1.78 eV for the majority spin and 2.36 eV for the minority spin, which add in squares. In these sums the two spins have 0.44 and 0.16 states per eV and atom, with root-mean-square velocities of 2.01 and 4.46 × 10⁵ m/s. With one relaxation time, the current's spin polarisation is 28%, in favour of the minority spin.", "The remaining notes are on the crystal's structure and ground state.", "The magnetic order is undecided, since the lowest states are too close to rank with confidence."]}, "run_times": {"this_property": ["r²SCAN single point with band energies, 3 runs (11 atoms, 686 k-points, spin-polarised): from 25 s (bands at 56 k-points) to 60 s (bands at 320 k-points) on 16 vCPUs (Intel Xeon), summing to 2.3 min.", "BoltzTraP2, band interpolation and Boltzmann transport, 2 runs (11 atoms, 19 bands): 10 s (126 irreducible k-points) and 11 s (56 irreducible k-points) on 4 vCPUs (AMD EPYC).", "Together these used 38 vCPU-minutes."]}}